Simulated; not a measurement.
{"formula": "Ba2ScF8", "space_group": "C2/m", "property": "refractive index and optical absorption", "method": {"name": "r²SCAN by independent particles, moved to HSE06's gap, without excitons, local fields, phonons or spin–orbit coupling", "program": "dft", "known_error": "We have no test on magnets, and in our tests on 54 other crystals with direct gaps over 1.2 eV, it missed the refractive index measured below the gap by 3% on average."}, "notes": ["The onsets share the error of HSE06's gap. We have no test on such magnets, and in our tests on 44 magnetic insulators of 3d metals HSE06 missed the measured gap by 0.7 eV on average.", "Coordinates of k are in the reciprocal axes of the conventional cell.", "The remaining notes are on the crystal's structure and ground state.", "Where the moments lie on non-metals, the gap in r²SCAN can be far narrower than a hybrid functional's.", "r²SCAN can choose the wrong magnetic order, or give one to a crystal that really has none."], "caution": "Some of these results are doubtful; see the notes after them.", "structure": {"cell": {"a": 15.322, "b": 4.324, "c": 5.323, "beta": 109.93}, "sites": [["Ba", "4i", 0.3272, 0, 0.317], ["Sc", "2a", 0, 0, 0], ["F", "4i", 0.0843, 0, 0.3795], ["F", "4i", 0.1173, 0, 0.9175], ["F", "4i", 0.2773, 0, 0.7526], ["F", "4i", 0.4963, 0, 0.1748]], "relaxed_in": "r²SCAN", "starting_structure": "a calculated one from the Alexandria database"}, "values": {"refractive_index_at_long_wavelengths": 1.63, "electronic_permittivity": 2.66, "refractive_index_at_589_nm": 1.88, "refractive_index_at_589_nm_by_polarisation": {"at 50° from a": 1.84, "along b": 1.87, "at 30° from c": 1.94}, "birefringence_at_long_wavelengths": 0.131, "birefringence_at_589_nm": 0.092, "abbe_number": null, "onset_of_direct_absorption_at_1_per_μm_eV": 2.14, "onset_above_band_gap_eV": 0.09, "onset_of_direct_absorption_at_10_per_μm_eV": 2.3, "direct_absorption_at_589_nm_per_μm": 0.49, "efficiency_of_an_ideal_solar_cell_0.5_μm_thick_by_direct_absorption_percent": 18.9}, "ground_state": {"method": "r²SCAN", "program": "dft", "energy_above_hull_meV_per_atom": 111, "magnetic_order": "ferromagnetic", "kind_of_order_is_decided_in_this_method": false}, "notes_on_the_results": {"notes": ["Every transition is moved up by 1.67 eV, which makes the least direct gap 2.08 eV, as in HSE06. The band gap in HSE06 is 2.05 eV, and without phonons nothing is absorbed between the two.", "The transition across r²SCAN's least direct gap, at a point near k = (1, 0.39, −0.5), is forbidden or nearly so: its Kane energy 2|p|²/m is under 0.01 eV. No transition at that point up to 3.0 eV higher has a mean Kane energy of 1 eV.", "Some polarisation reaches 1 per μm at 2.11 eV, and at 2.21 eV all of them do, a spread of 0.09 eV. The first polarisation lies along b and the last perpendicular to the ab plane, 90° apart.", "Up to 9 eV, the mean ε₂, smoothed by 0.1 eV, has peaks of 1.4 at 2.4 eV and 1.5 at 5.9 eV.", "Light of 589 nm lies above the direct gap, so the index there is the real part of a complex one, which we haven't tested and which can change fast with the wavelength. The mean index doesn't rise from 656 nm to 486, where it is 1.74 and 1.58, so it has no Abbe number.", "Sunlight (AM1.5G) offers 13.5 mA/cm² above the band gap of 2.05 eV, of which a film 500 nm thick on a mirror, with no reflection at its front, absorbs 11.7. With only the radiative loss of a perfect absorber with that gap, a film's efficiency would be 18.9%. That is as uncertain as the absorption near the edge.", "The shift exceeds the gap that it corrects, so the strength of the absorption near the edge is uncertain. Where that absorption is strong, the index is uncertain too, even at long wavelengths. In a magnet one shift for all transitions is crude, and those within an ion's own shell, which colour many such crystals, are missing.", "The remaining notes are on the crystal's structure and ground state.", "The magnetic order is undecided, since the lowest states are too close to rank with confidence.", "The gap depends on the order: in r²SCAN and on the same k-points, another state, with opposed spins and no net moment, has a gap that is 0.15 eV wider."]}, "run_times": {"this_property": ["HSE06 single point with band energies (11 atoms, 48 k-points, bands at 6 k-points, spin-polarised): 23 s on 16 vCPUs (AMD EPYC).", "r²SCAN single point with independent-particle optics (11 atoms, 240 k-points, 120-point k-mesh for the optics, 95 bands, k·p interpolation between the k-points, spin-polarised): 28 s on 16 vCPUs (AMD EPYC).", "r²SCAN single point with independent-particle optics (11 atoms, 240 k-points, 1 k-point for the optics, 29 empty bands, spin-polarised): 22 s on 16 vCPUs (AMD EPYC).", "Together these used 19 vCPU-minutes."]}}